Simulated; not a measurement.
{"formula": "Sr3TeS2", "space_group": "Immm", "property": "point defect", "of": {"defect": "S on Te's site"}, "method": {"name": "DD-RSH-CAM supercell at one k-point, with the atoms held where r²SCAN+rVV10 left them after a search in PBEsol, and corrected for its size", "program": "VASP 6.6.1, with our DFT code for the band gap and the permittivities, and pydefect 0.10.1 for the correction"}, "notes": ["Charges from +2 to −2 were calculated, in a supercell of 48 atoms whose images lie 10.8 Å apart. There, at one mean-value k-point, away from Γ, VASP relaxed 17 defect structures with PBEsol, and then, with r²SCAN+rVV10, the best at each charge that the defect held. A relaxation stops, often at its first step in the second functional, once it is predicted to gain under 4 meV more in the first or 8 meV in the second, and that gain is counted. One that runs out of steps may have up to 50 meV left. The size correction (after Kumagai and Oba) uses a static permittivity of 10.6 to 14.2 by axis.", "An electron that might trap itself beside it wasn't sought. Only the nearest neighbours are listed, so longer bonds may be left out.", "The remaining notes are on the crystal's structure and ground state.", "The gap in r²SCAN+rVV10 is typically 20 to 30% too narrow, by our tests.", "With spin–orbit coupling a gap in r²SCAN+rVV10 is usually too narrow, so it needn't be nearer the real one than the gap without."], "structure": {"cell": {"a": 4.384, "b": 6.296, "c": 13.246}, "sites": [["Sr", "2a", 0, 0, 0], ["Sr", "4i", 0, 0, 0.3176], ["Te", "2d", 0.5, 0, 0.5], ["S", "4j", 0.5, 0, 0.165]], "relaxed_in": "r²SCAN+rVV10", "starting_structure": "a calculated one from the Alexandria database"}, "values": {"host_band_gap_eV": 3.27, "stable_charges": [0], "transition_levels": []}, "ground_state": {"method": "r²SCAN+rVV10", "program": "our DFT code", "energy_above_hull_meV_per_atom": 55, "magnetic_order": "none"}, "notes_on_the_results": {"notes": ["VASP then ran DD-RSH-CAM on one of the defect's structures and on the perfect cell, with the atoms held. Those are the states that were stable in r²SCAN or might become so, and the hybrid hasn't tested any other charge. The valence-band top is the perfect cell's highest level, moved by r²SCAN's step from its k-point to the true top, and the gap of 3.3 eV is DD-RSH-CAM's by our DFT code. These values leave out spin–orbit coupling, which narrows the ground state's gap by 0.10 eV. DD-RSH-CAM's share of exact exchange falls from 100% at short range to 21% at long range, which is the inverse of the crystal's electronic permittivity, and is half way between at 0.4 Å.", "The defect is neutral at every Fermi level, with no level found in the gap. No positive state was found to be stable in the gap. No negative state was found to be stable in the gap.", "Counting from the valence-band top, the study from r²SCAN+rVV10's energies, in HSE06's gap of 2.6 eV, has no level in the gap.", "At a charge of 0, it has 6 Sr at 3.01 to 3.14 Å, where Te had 6 Sr at 3.15 to 3.26 Å."], "on_the_method": {"known_error": "This sort of defect wasn't checked systematically, but donors' levels deeper than 0.1 eV were 0.4 eV from measured ones on average, and anion vacancies' 0.2 eV."}}, "run_times": {"this_property": ["Our DFT code, r²SCAN DFPT permittivity and Born charges with their ground state (6 atoms, 72 k-points, further k-points of its own for the field's response): 85 s on 4 vCPUs (Intel Xeon).", "Our DFT code, RPA@r²SCAN dielectric matrix at one q-point with its ground state (6 atoms, 4 k-points, 763 empty bands, 150 eV screening cutoff): 16 s on 16 vCPUs (Intel Xeon).", "Our DFT code, DD-RSH-CAM single point (6 atoms, 48 k-points): 31 s on 16 vCPUs (Intel Xeon).", "Our DFT code, DD-RSH-CAM's screened stand-in single point with band energies (6 atoms, 48 k-points, bands at 2 k-points): 60 s on 16 vCPUs (Intel Xeon).", "Our DFT code, r²SCAN single point, 2 runs (6 atoms): 6 s (48 k-points) and 10 s (192 k-points) on 4 vCPUs (AMD EPYC).", "Our DFT code, r²SCAN single point with band energies, 3 runs (6 atoms): from 8 s (48 k-points, bands at 24 k-points) to 13 s (48 k-points, bands at 78 k-points) on 4 vCPUs, summing to 31 s.", "Our DFT code, HSE06 single point with band energies (6 atoms, 48 k-points, bands at 2 k-points): 45 s on 16 vCPUs (Intel Xeon).", "Our DFT code, r²SCAN DFPT Γ-point phonons, permittivity and Born charges with their ground state (6 atoms, 72 k-points, further k-points of its own for the field's response): 37 s on 16 vCPUs (Intel Xeon).", "pydefect, finite-size charge corrections, 20 runs: 2 to 4 s each on 4 vCPUs (AMD EPYC), summing to 46 s.", "Its runs, timed or not, include those on the perfect crystal, and the semilocal search for the defect's structures."]}}